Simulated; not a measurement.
{"fragment": "RhCl2", "formula": "RhCl2", "covered_by": "AlCl*, 6 in the cell, or 5.9 a nm²", "face": "RhAl(110)", "about": "Part of a network of reactions for the thermal atomic layer deposition of RhAl on itself. The slab was cut from the crystal at rev-vdW-DF2's lattice (a = 2.990 Å), and is 6.4 Å thick, with its lowest 50% of atoms held and Al and Rh outermost. In rev-vdW-DF2 it had the lowest surface energy of 8 endings of 5 low-index faces that aren't polar, each in its smallest cell, at chemical potentials midway between those of the film's equilibria with its two neighbouring solids. In rev-vdW-DF2's tests of this slab with Cl, CO and an adatom, a finer k-mesh than the energies' moved an energy of adsorption by up to 0.04 eV (2.3%), a wider cell (where the site was the same) by 0.009 eV (0.5%), and more held layers by 0.06 eV (3.7%), where the percentages are of those energies' mean size.", "method": "Plane-wave PAW DFT in our DFT code. rev-vdW-DF2 made the structures and vibrations, from starts that learned potentials proposed, and r²SCAN+rVV10, optB88-vdW and RPBE are single points on those structures. optB88-vdW is close kin to rev-vdW-DF2, so their agreement shows little. RPBE has no dispersion, so it binds large fragments too weakly, to the slab and to each other. A star marks what is adsorbed. Energies are electronic, with no zero-point energy unless they say so. PET-MAD ran with D3 dispersion. The slab is Al32Rh32, with its lowest 32 atoms held, in a cell of 1.01 nm² by 22.5 Å, with a dipole correction. Its k-mesh is 2×2 shifted for structures and 3×3 for energies, which are extrapolated from a Gaussian smearing of 0.2 eV. Each energy had a search for lower electronic states. rev-vdW-DF2's also tested for a magnet, and the other methods have spin only where it found one. In a bond or a structure the slab's atoms are marked (s) and the layer's (l), and z is from the slab's highest atom under the layer alone. Atoms count as bonded within 1.22 times the sum of their covalent radii plus 0.1 Å, and hollows of different stacking aren't told apart. Wavenumbers are with the slab held still, so by the reduced mass the stretch of a bond to one of its atoms is too low, by up to about half where that atom is much the lighter. The layer is held still too, so the stretch of a heavy atom's bond to one of its light atoms can be several times too low. The layer's copies are spectators, and whatever the equation names is added to them. Every structure has that same count, which stay whole on the slab but are arranged anew, and its energy is taken against the layer alone, as its own search arranged it, which needn't be the lowest way. What is added can squeeze the spectators into the rest of a small cell, which can cost more than on a wide face at this coverage. Only a metal atom that is added, bare or in a complex, may bond to spectators, and not if one of its ligands is their like. Any other bond to one counts as another species, and so as another step. Whether such a layer would form, or last at a process's temperature, isn't tested here.", "the_layer_alone_in_rev-vdW-DF2": {"copies_by_their_bonds": {"Al to 2 Al and 2 Rh": 6}, "contacts_of_bonding_length_between_copies": {"Al–Cl": 4, "Al–Al": 4}}, "known_errors": ["Against 9 binding energies of H, O and small molecules on Ru, Rh and Ir, derived from measurements, the mean absolute error was 0.33 eV (29% of the mean size) in rev-vdW-DF2, 0.49 (43%) in r²SCAN+rVV10, 0.33 (29%) in optB88-vdW and 0.29 (25%) in RPBE. In rev-vdW-DF2, all of them were too strong. RPBE's error is mostly that of NH₃ and two alkanes, which it binds too weakly or not at all. In rev-vdW-DF2, 7 differences between them of over 0.2 eV (0.61 on average) were 25% off, and 100% had the right sign. So rev-vdW-DF2 missed our pass mark (0.2 eV and 25%, with differences under 50% off and 85% right in sign). Trends between faces are barely tested. No measured case had a halogen, a precursor or a large ligand, or was on Mo or a compound.", "In all 26 whole reactions that were checked against tabulated enthalpies (of metal halides, carbonyls and RuO₄), all four methods put the way from the gaseous precursor to the film too far uphill, by a mean 1.6 to 1.9 eV a molecule (47% to 57% of the mean size). Their spread doesn't show this error, and how it's shared among the steps is unknown.", "That check is of clean faces. Among spectators only two values were checked, water's binding among O on Ru and CO's barrier to burning among O on Rh (with 0.44 of a layer, against the measured 0.5), and the mean absolute error was 0.18 eV (20% of the mean size) in rev-vdW-DF2, 0.33 (37%) in r²SCAN+rVV10, 0.18 (21%) in optB88-vdW and 0.27 (30%) in RPBE. These are too few for a pass.", "A lower arrangement may exist. A fragment that is no step's reactant has seldom had such a start.", "Of 161 random states and tops on covered faces, a search twice as long from another seed found one lower by over 0.1 eV for 29 (18%), by 1.12 eV at most, and only a higher one for 25. It found one for 1 of the 2 that had none.", "In 14 random cases with no spin in the narrower cells, VASP's r²SCAN+rVV10 gave the saddles' heights over their two ends within 0.008 eV of this program's on average (1.0% of their mean size), and 0.04 eV at worst."], "search": "The learned potential PET-MAD relaxed 72 starts, and then 32 changes to the lowest. One more had DFT's state on the clean face, held while the spectators settled. Some were set aside, as it bonded to a spectator (38 starts); a spectator broke up (32 starts). Another learned potential relaxed the lowest again. DFT relaxed 2 of the proposed structures.", "reaction": "Rh(solid) + 2 HCl(g) → RhCl2* + H2(g)", "its_energy_eV": {"covered": {"rev-vdW-DF2": 0.23, "r²SCAN+rVV10": 0.0, "optB88-vdW": 0.07, "RPBE": 1.33, "range": "1.33 eV, 326% of their mean size (0.23 eV without RPBE)", "signs": "too near zero to tell"}, "clean": {"rev-vdW-DF2": -1.64, "r²SCAN+rVV10": -1.85, "optB88-vdW": -1.78, "RPBE": -0.96}}, "rise_from_the_clean_face_eV": {"rev-vdW-DF2": 1.87, "r²SCAN+rVV10": 1.85, "optB88-vdW": 1.84, "RPBE": 2.29, "range": "0.45 eV, 23% of their mean size (0.03 eV without RPBE)", "signs": "agree"}, "in_rev-vdW-DF2": {"bonded": "Rh to 2 Al and 2 Rh; Cl to 1 Rh (×2)", "bonded_on_the_clean_face": "Rh to 2 Al and 2 Rh; Cl to 1 Rh (×2)", "bonds_to_the_slab_Å": {"Rh1–Al(s)": [2.35, 2.35], "Rh1–Rh(s)": [2.8, 2.8], "Cl2–Rh(s)": [2.69], "Cl3–Rh(s)": [2.69]}, "own_bonds_Å": {"Rh1–Cl2": 2.32, "Rh1–Cl3": 2.32}, "bader_charge_e": -1.65, "bader_charges_e": {"Rh1": -0.63, "Cl2": -0.51, "Cl3": -0.51}, "work_function_eV": {"the_layer_alone": 4.82, "with_it": 4.67}, "wavenumbers_cm-1": "76 78 80 96 101 154 167 266 310", "to_the_nearest_spectators_Å": ["Cl3–Cl(l) 3.54", "Cl3–Cl(l) 3.54", "Cl2–Al(l) 3.70"], "structure_Å": "Rh1 0.00 0.00 1.78; Cl2 -1.76 1.25 2.63; Cl3 1.77 -1.24 2.63; Al(s) -0.93 -1.32 0.07; Al(s) 0.93 1.32 0.07; Rh(s) -1.73 1.23 -0.06; Rh(s) 1.74 -1.22 -0.06; Cl(l) 5.15 -1.59 3.63; Cl(l) 3.22 -4.31 3.62; Al(l) -1.73 4.89 1.91"}, "doubts": ["Some of these results are doubtful; see the notes after them."], "notes_on_the_results": {"doubts": ["In rev-vdW-DF2 1 of 2 starts of RhCl2* didn't stay as they were. The lowest of those bonded to a spectator, or changed or pushed off one, 2.07 eV below the given state, which may be short-lived."]}, "run_times": ["a search for a fragment's layers with the learned potential PET-MAD (86 atoms): 1,918 s on 16 vCPUs (AMD EPYC).", "anneals by molecular dynamics, and relaxations with a learned potential, and not DFT (76 atoms): 115 s on one shared H100.", "relaxations with a learned potential, and not DFT, 2 runs (76 to 79 atoms): 1 s each on one shared H100.", "rev-vdW-DF2 relaxation of a slab in our DFT code, 7 runs (76 to 79 atoms): 50 to 411 s each on 16 vCPUs (AMD EPYC, Intel Xeon).", "rev-vdW-DF2 single point on a slab in our DFT code, with a search for lower electronic states, 4 runs (76 to 79 atoms): 18 to 468 s each on 16 vCPUs (AMD EPYC, Intel Xeon).", "a search for a fragment's poses with the learned potential PET-MAD (67 atoms): 175 s on 16 vCPUs (AMD EPYC).", "a search for a fragment's poses among spectators with the learned potential PET-MAD (79 atoms): 475 s on 16 vCPUs (AMD EPYC).", "a search for spectators' places around a held fragment with the learned potential PET-MAD (79 atoms): 164 s on 16 vCPUs (Intel Xeon).", "r²SCAN+rVV10 single point on a slab in our DFT code, with a search for lower electronic states, 2 runs (76 to 79 atoms): 87 to 188 s each on 16 vCPUs (AMD EPYC, Intel Xeon).", "optB88-vdW single point on a slab in our DFT code, with a search for lower electronic states, 2 runs (76 to 79 atoms): 31 to 88 s each on 16 vCPUs (AMD EPYC, Intel Xeon).", "RPBE single point on a slab in our DFT code, with a search for lower electronic states, 2 runs (76 to 79 atoms): 54 to 66 s each on 16 vCPUs (Intel Xeon).", "rev-vdW-DF2 force constants of an adsorbate by finite differences in our DFT code (79 atoms): 148 s on 16 vCPUs (AMD EPYC)."]}